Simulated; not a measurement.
{"material": "amorphous SiO₂/largely crystalline HfO₂ with an oxide layer of 75% Be and 25% Ti", "family": "dipole layers between amorphous silica and largely crystalline hafnia", "design": {"dopant": "Ti", "codopant": "Be", "share": 75}, "added_cations_1e14_per_cm2": {"Be": 5.44, "Ti": 1.81}, "method": "Learned potentials made this structure. NEP89 quenched the two films, and PET-MAD relaxed them, and then, with every mass set to 25 u, melted the middle of the stack at 5000 K, held it at 3200 K for 4.5 ps, cooled it to 1400 K in 9 ps and then to 100 K, and relaxed it. r²SCAN at 500 eV (PAW, Γ point, dipole correction) then relaxed it for up to 12 steps, towards 0.12 eV/Å. Atoms tagged 0 stayed where the potentials put them, and those tagged 2 moved as one body. The undoped stacks' and crystalline oxides' values were calculated beforehand in the DFT code, with the same PAW files. A threshold shift is the vacuum step of a blank, which is the same stack with a layer of HfO₂, less this stack's.", "check_against_measurements": "This method missed its check: for six elements, differences between mean shifts were 0.32 V off, where 0.25 was allowed and predicting no change gives 0.44. That supports a large change's direction, and not its size. The other quantities are unchecked. No measured shift was compared for Be. Measured with Ti alone, in other stacks: about +0.25 V for 1 nm of its oxide (Maeng et al., Applied Physics Letters 96, 082905, 2010).", "limits": "There is no silicon channel, gate metal or fixed charge, and the layer was put at the interface by hand. The potentials have no explicit long-range electrostatics. PET-MAD's energies favour large dipoles more than r²SCAN's do, so it probably exaggerates differences between layers. The slab's free faces can set its gap. The melt's height is fixed by an assumed volume for each oxide, which the added thickness mostly repeats.", "note": "This is one small glass. Its step scatters from glass to glass by 0.6 to 1.2 V, depending on the layer, so only the mean of many is a prediction. A state's shares are as the DFT code divides it among the atoms, and another division would give other shares.", "zero_of_the_shifts": "The blank only adds HfO₂ to HfO₂, which should shift nothing, yet its vacuum step lies 0.26 ± 0.05 V from that of the stack with no layer, for an unknown cause. So the zero of these shifts is unsure by about that much, and those from the blank were mostly more negative than the measured ones.", "threshold_shift_of_all_cells_V": {"mean": 0.125, "standard_error": 0.074, "cells": 128, "mean_from_the_stack_with_no_layer": 0.389}, "r2SCAN": {"vacuum_step_hafnia_less_silica_eV": -1.06, "slab_gap_eV": 3.295, "highest_filled_state_shares": {"O": 0.93, "Si": 0.0, "Hf": 0.06, "Be": 0.01, "Ti": 0.0}, "lowest_empty_state_shares": {"O": 0.22, "Si": 0.0, "Hf": 0.03, "Be": 0.0, "Ti": 0.74}, "threshold_shift_V": -0.362, "largest_force_left_eV_per_angstrom": 0.049, "dopants": {"Be": {"effective_coordination_number": 3.14, "oxygen_bond_angstrom": 1.572, "share_of_its_oxygens_on_Si": 0.53, "share_of_its_oxygens_on_Hf": 0.53}, "Ti": {"effective_coordination_number": 3.84, "oxygen_bond_angstrom": 1.818, "share_of_its_oxygens_on_Si": 0.14, "share_of_its_oxygens_on_Hf": 0.86}}, "Si_O_Si_bridges": 40, "oxygens_on_one_Si": 16, "O_O_bonds": 0}, "structure_from_the_learned_potentials": {"cell_angstrom": [10.5, 10.5, 28.0], "elements": "O O Si O O O O O O Si Si O Si Si Si O O O Si O O O Si O O O Si Si O O Si O O O Si O Si O O Si O O O O O Si O Si O Si Si O O Si Si Si O O O O O Si O O O O Si Si O O O O Hf Hf O Hf O O Hf O Hf O O Hf Hf O Hf O Hf O O O O O O Hf O O O O O Hf O Hf O O Hf Hf O O Hf O O O O O O O O O Hf O O O O Hf O O Hf Hf Hf O O Hf O Hf Hf O O O O O Hf O O O O Be Be Be Be O Be Be O O Ti O Ti O O O", "tags": "100001000111110101000100000111101001000111011101100111001001000100101010111212121111222121222211111122111121212122212122121122121111222222221122111111111111111111", "positions_angstrom": [[5.038, 4.393, 10.151], [2.27, 1.735, 8.433], [4.449, 5.534, 6.235], [8.019, 7.15, 5.243], [8.524, 3.012, 6.467], [0.576, 4.49, 10.517], [5.318, 6.712, 5.495], [0.569, 9.319, 8.683], [6.514, 10.289, 7.733], [1.978, 1.656, 10.027], [8.95, 10.216, 12.493], [5.589, 8.706, 9.602], [6.831, 8.949, 14.333], [3.161, 3.005, 12.314], [6.81, 8.898, 8.551], [5.763, 10.102, 14.52], [5.598, 1.404, 5.87], [8.313, 9.024, 9.166], [6.651, 0.181, 6.135], [6.735, 7.722, 7.441], [9.37, 0.597, 7.886], [1.101, 5.985, 16.54], [8.494, 4.187, 7.58], [1.124, 5.967, 8.358], [9.398, 8.479, 6.934], [2.342, 7.92, 7.212], [1.857, 1.486, 6.845], [9.967, 3.367, 10.159], [3.035, 2.638, 10.732], [3.245, 8.653, 11.188], [2.395, 5.344, 15.737], [7.057, 4.287, 8.28], [5.245, 6.486, 11.561], [2.818, 5.676, 6.141], [5.484, 4.293, 8.625], [0.778, 3.169, 17.833], [4.62, 2.615, 6.368], [8.17, 0.663, 5.698], [8.886, 5.684, 7.164], [4.194, 9.379, 10.025], [1.774, 2.453, 12.999], [2.798, 5.978, 10.351], [1.88, 10.378, 6.613], [4.408, 0.191, 11.01], [8.678, 3.117, 11.024], [1.202, 5.898, 10.003], [4.791, 5.529, 7.831], [9.641, 7.383, 11.921], [9.83, 9.016, 11.893], [1.972, 9.331, 7.847], [1.638, 6.504, 6.892], [3.116, 4.509, 16.932], [3.123, 10.276, 13.525], [4.168, 5.444, 11.076], [9.27, 1.555, 6.563], [6.573, 7.714, 5.821], [0.247, 6.964, 10.762], [0.367, 1.914, 6.286], [4.869, 4.063, 5.636], [8.236, 9.586, 13.853], [4.868, 2.918, 7.969], [9.285, 6.987, 6.281], [3.149, 9.836, 8.839], [8.428, 2.553, 15.918], [9.59, 3.572, 8.608], [6.321, 9.27, 5.348], [3.16, 10.109, 11.958], [9.541, 9.507, 8.19], [0.421, 2.015, 10.409], [3.066, 2.214, 6.048], [3.588, 4.557, 12.353], [0.346, 6.641, 5.89], [4.659, 4.77, 18.518], [7.239, 6.875, 17.39], [10.038, 0.468, 19.032], [3.127, 0.839, 21.22], [4.46, 0.49, 16.889], [8.377, 9.931, 20.741], [4.782, 9.841, 18.574], [6.626, 7.526, 22.754], [10.145, 1.688, 17.191], [8.336, 0.412, 17.06], [8.022, 3.166, 18.368], [6.883, 2.001, 17.293], [10.127, 6.086, 21.231], [3.123, 4.712, 22.705], [8.38, 3.422, 22.328], [1.532, 4.421, 14.717], [4.878, 8.674, 22.325], [6.612, 0.666, 19.013], [1.378, 7.203, 20.939], [4.876, 1.957, 20.934], [4.877, 7.205, 20.936], [3.125, 9.963, 22.688], [8.107, 6.979, 11.636], [8.212, 9.779, 18.662], [1.858, 0.439, 11.261], [3.208, 0.744, 19.139], [10.111, 6.858, 13.418], [8.647, 6.031, 16.233], [10.125, 7.525, 22.754], [3.127, 6.086, 21.231], [3.159, 6.025, 19.123], [1.522, 4.897, 18.576], [5.145, 2.929, 17.839], [5.49, 5.9, 16.797], [6.626, 6.089, 21.228], [3.027, 2.159, 17.603], [10.131, 2.272, 22.748], [3.04, 3.49, 19.11], [8.377, 8.676, 22.326], [6.22, 7.777, 13.361], [8.382, 4.681, 20.748], [1.381, 1.956, 20.929], [1.372, 9.928, 20.741], [8.702, 7.857, 18.349], [6.629, 9.968, 22.697], [6.09, 4.84, 14.08], [4.882, 9.929, 20.742], [10.132, 4.715, 22.705], [1.552, 9.756, 18.623], [3.127, 2.269, 22.754], [6.753, 5.527, 19.023], [1.439, 0.692, 17.216], [4.872, 4.679, 20.749], [4.876, 3.422, 22.329], [9.473, 4.136, 13.928], [6.627, 4.715, 22.699], [5.358, 6.455, 14.846], [4.255, 0.832, 14.88], [10.123, 5.667, 14.966], [10.321, 5.932, 19.091], [8.376, 7.205, 20.937], [10.129, 0.837, 21.221], [6.627, 2.275, 22.75], [1.377, 8.672, 22.326], [6.627, 0.84, 21.222], [3.129, 7.523, 22.757], [10.126, 9.966, 22.696], [8.378, 1.956, 20.934], [3.25, 8.721, 18.406], [6.387, 8.642, 18.271], [1.38, 3.421, 22.327], [1.377, 4.677, 20.746], [4.428, 2.266, 13.108], [2.889, 2.206, 15.501], [7.516, 2.334, 13.172], [1.62, 2.772, 14.686], [10.123, 7.264, 18.316], [7.879, 4.37, 19.259], [0.803, 1.39, 12.224], [6.736, 7.957, 15.664], [6.618, 7.026, 11.999], [7.985, 1.948, 11.683], [3.402, 6.35, 14.972], [7.952, 0.439, 11.481], [6.015, 3.073, 13.815], [5.832, 2.234, 15.364], [9.211, 2.456, 14.308], [0.533, 8.356, 17.907], [0.281, 2.047, 15.236], [9.987, 0.957, 12.955]]}, "structure_after_r2SCAN": {"cell_angstrom": [10.5, 10.5, 28.0], "elements": "O O Si O O O O O O Si Si O Si Si Si O O O Si O O O Si O O O Si Si O O Si O O O Si O Si O O Si O O O O O Si O Si O Si Si O O Si Si Si O O O O O Si O O O O Si Si O O O O Hf Hf O Hf O O Hf O Hf O O Hf Hf O Hf O Hf O O O O O O Hf O O O O O Hf O Hf O O Hf Hf O O Hf O O O O O O O O O Hf O O O O Hf O O Hf Hf Hf O O Hf O Hf Hf O O O O O Hf O O O O Be Be Be Be O Be Be O O Ti O Ti O O O", "tags": "100001000111110101000100000111101001000111011101100111001001000100101010111212121111222121222211111122111121212122212122121122121111222222221122111111111111111111", "positions_angstrom": [[5.078, 4.474, 10.154], [2.27, 1.735, 8.433], [4.449, 5.534, 6.235], [8.019, 7.15, 5.243], [8.524, 3.012, 6.467], [0.621, 4.628, 10.523], [5.318, 6.712, 5.495], [0.569, 9.319, 8.683], [6.514, 10.289, 7.733], [2.002, 1.776, 10.017], [9.03, 10.468, 12.375], [5.585, 8.738, 9.602], [6.861, 9.292, 14.136], [3.226, 3.204, 12.206], [6.81, 8.898, 8.551], [5.854, 10.502, 14.281], [5.598, 1.404, 5.87], [8.312, 9.028, 9.161], [6.651, 0.181, 6.135], [6.735, 7.722, 7.441], [9.37, 0.597, 7.886], [1.171, 6.419, 16.344], [8.494, 4.187, 7.58], [1.124, 5.967, 8.358], [9.398, 8.479, 6.934], [2.342, 7.92, 7.212], [1.857, 1.486, 6.845], [10.014, 3.51, 10.157], [3.072, 2.798, 10.639], [3.277, 8.771, 11.25], [2.446, 5.731, 15.551], [7.057, 4.287, 8.28], [5.337, 6.638, 11.454], [2.818, 5.676, 6.141], [5.484, 4.293, 8.625], [0.846, 3.666, 17.653], [4.62, 2.615, 6.368], [8.17, 0.663, 5.698], [8.886, 5.684, 7.164], [4.202, 9.439, 10.032], [1.838, 2.696, 12.908], [2.862, 6.132, 10.275], [1.88, 10.378, 6.613], [4.439, 0.295, 10.95], [8.731, 3.35, 11.038], [1.254, 6.021, 9.991], [4.791, 5.529, 7.831], [9.704, 7.648, 11.806], [9.898, 9.279, 11.722], [1.972, 9.331, 7.847], [1.638, 6.504, 6.892], [3.192, 4.945, 16.761], [3.17, 10.502, 13.506], [4.234, 5.61, 11.01], [9.27, 1.555, 6.563], [6.573, 7.714, 5.821], [0.318, 7.133, 10.694], [0.367, 1.914, 6.286], [4.869, 4.063, 5.636], [8.322, 9.816, 13.716], [4.868, 2.918, 7.969], [9.285, 6.987, 6.281], [3.149, 9.836, 8.839], [8.508, 3.043, 15.781], [9.59, 3.572, 8.608], [6.321, 9.27, 5.348], [3.207, 10.262, 11.95], [9.541, 9.507, 8.19], [0.459, 2.159, 10.409], [3.066, 2.214, 6.048], [3.625, 4.759, 12.289], [0.346, 6.641, 5.89], [4.755, 5.241, 18.359], [7.31, 7.349, 17.215], [10.153, 0.952, 18.878], [3.246, 1.358, 21.056], [4.568, 0.91, 16.745], [8.495, 10.45, 20.577], [4.906, 10.315, 18.444], [6.744, 8.045, 22.59], [10.264, 2.142, 17.052], [8.456, 0.893, 16.91], [8.089, 3.681, 18.236], [6.99, 2.491, 17.163], [10.245, 6.606, 21.067], [3.241, 5.232, 22.541], [8.498, 3.941, 22.164], [1.574, 4.766, 14.579], [4.996, 9.193, 22.161], [6.732, 1.157, 18.851], [1.496, 7.722, 20.775], [4.994, 2.477, 20.77], [4.996, 7.724, 20.772], [3.243, 10.482, 22.524], [8.177, 7.216, 11.536], [8.333, 10.253, 18.502], [1.91, 0.596, 11.255], [3.334, 1.239, 18.985], [10.184, 7.208, 13.317], [8.694, 6.434, 16.076], [10.244, 8.044, 22.59], [3.245, 6.605, 21.067], [3.263, 6.504, 18.946], [1.618, 5.376, 18.415], [5.232, 3.399, 17.672], [5.566, 6.316, 16.639], [6.744, 6.608, 21.064], [3.148, 2.632, 17.441], [10.249, 2.792, 22.584], [3.132, 3.972, 18.949], [8.495, 9.196, 22.162], [6.249, 8.107, 13.175], [8.5, 5.2, 20.584], [1.499, 2.476, 20.765], [1.491, 10.448, 20.577], [8.814, 8.344, 18.096], [6.748, 10.488, 22.533], [6.162, 5.17, 13.951], [5.001, 10.449, 20.578], [10.25, 5.234, 22.542], [1.683, 10.227, 18.479], [3.245, 2.788, 22.59], [6.861, 6.041, 18.868], [1.564, 1.166, 17.081], [4.991, 5.198, 20.585], [4.995, 3.941, 22.166], [9.534, 4.486, 13.746], [6.746, 5.235, 22.535], [5.408, 6.796, 14.684], [4.32, 1.16, 14.763], [10.167, 6.009, 14.833], [10.42, 6.433, 18.924], [8.494, 7.725, 20.773], [10.247, 1.357, 21.057], [6.745, 2.794, 22.586], [1.496, 9.192, 22.162], [6.745, 1.359, 21.059], [3.248, 8.042, 22.593], [10.245, 10.486, 22.532], [8.497, 2.476, 20.771], [3.378, 9.2, 18.288], [6.506, 9.123, 18.12], [1.498, 3.941, 22.163], [1.496, 5.197, 20.582], [4.515, 2.485, 12.962], [2.998, 2.614, 15.338], [7.559, 2.584, 13.108], [1.698, 3.124, 14.552], [10.226, 7.74, 18.112], [7.996, 4.906, 19.102], [0.864, 1.601, 12.202], [6.73, 8.353, 15.491], [6.685, 7.261, 11.884], [8.015, 2.173, 11.637], [3.459, 6.703, 14.75], [8.014, 0.683, 11.376], [6.063, 3.399, 13.675], [5.892, 2.607, 15.232], [9.267, 2.821, 14.178], [0.668, 8.828, 17.772], [0.356, 2.42, 15.091], [10.041, 1.198, 12.893]]}, "run_times": ["melt and quench of 2 cells with the learned potential PET-MAD, 64 runs (162 atoms): 3,351 to 7,059 s each on 4 vCPUs (AMD EPYC).", "r²SCAN relaxation, 128 runs (162 atoms): 124 to 1,234 s each on 16 vCPUs (AMD EPYC, Intel Xeon).", "HSE06 single point, 4 runs (162 atoms): 381 to 1,154 s each on 16 vCPUs (AMD EPYC, Intel Xeon)."]}